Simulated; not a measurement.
{"formula": "Sr3Ca7Au4", "space_group": "C2/m", "property": "Bader charges", "method": {"name": "r²SCAN, with Bader's analysis of the density", "program": "our DFT code", "known_error": "In our tests on over 100 crystals, our DFT code's and VASP's mean charges of an element differed by 0.01 e in the median, and by about 0.3 e at most, in perchlorates, where our DFT code's match a calculation with all the electrons."}, "notes": ["Sites are numbered by element in the order of the structure's list, and are given only where an element's atoms differ by 0.05 e or more.", "A Bader charge is not an oxidation state: in a salt it's usually smaller, and in an alloy it also counts how the atoms share the space.", "Our own script averages the atoms' charges, and gives any maximum of the density on a bond between two like atoms of a non-metal or metalloid to those atoms.", "Electrons between the atoms, as in an electride, count as an atom's unless the density has a maximum there.", "The values leave out spin–orbit coupling."], "structure": {"cell": {"a": 19.24, "b": 4.641, "c": 12.214, "beta": 122.19}, "sites": [["Sr", "2a", 0, 0, 0], ["Sr", "4i", 0.3102, 0, 0.2965], ["Ca", "2c", 0, 0, 0.5], ["Ca", "4i", 0.1714, 0, 0.4247], ["Ca", "4i", 0.3151, 0, 0.9726], ["Ca", "4i", 0.4939, 0, 0.7335], ["Au", "4i", 0.1182, 0, 0.8249], ["Au", "4i", 0.3286, 0, 0.7298]], "relaxed_in": "r²SCAN", "starting_structure": "a calculated one from the Alexandria database"}, "values": {"mean_charges_e": {"Sr": 1.23, "Ca": 1.02, "Au": -2.7}, "charges_of_unlike_sites_e": {"Sr1": 1.29, "Sr2": 1.2, "Ca1": 0.72, "Ca2": 1.04, "Ca3": 1.24, "Ca4": 0.92, "Au1": -2.89, "Au2": -2.52}, "mean_basin_volumes_Å3": {"Sr": 25.2, "Ca": 21.8, "Au": 58.3}}, "ground_state": {"method": "r²SCAN", "program": "our DFT code", "energy_above_hull_meV_per_atom": 65, "magnetic_order": "none"}, "run_times": {"this_property": ["Our DFT code, r²SCAN single point with Bader charges (14 atoms, 216 k-points): 39 s on 16 vCPUs (Intel Xeon)."]}}